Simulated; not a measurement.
{"formula": "CuMg2GaS4", "space_group": "I-42m", "property": "effective masses", "method": {"name": "r²SCAN without spin–orbit coupling or phonons, as the bare bands' conductivity masses, averaged over each edge's carriers at 300 K", "program": "The DFT code and BoltzTraP2 26.3.1"}, "notes": ["A carrier's mass is the harmonic mean over directions.", "The distance to the next band is the least at one k-point, among the states within 0.1 eV of the edge.", "The remaining notes are on the crystal's structure and ground state.", "r²SCAN puts Cu's and Ag's filled d levels too high, so such a compound's gap is typically 0.6 to 1.1 eV too narrow, and can close."], "caution": "Some of these results are doubtful; see the notes after them.", "values": {"electron_mass_mₑ": 0.26, "electron_masses_by_direction_mₑ": {"in the ab plane": 0.25, "along c": 0.28}, "electron_density_of_states_mass_mₑ": 0.25, "effective_density_of_conduction_states_at_300_K_per_cm3": 3.1e+18, "conduction_bottom_at": "Γ", "distance_to_the_next_conduction_band_eV": 0.66, "hole_mass_mₑ": 3.7, "hole_masses_by_direction_mₑ": {"in the ab plane": 3.4, "along c": 4.3}, "hole_density_of_states_mass_mₑ": 4.4, "effective_density_of_valence_states_at_300_K_per_cm3": 2.3e+20, "valence_top_at": "Γ", "distance_to_the_next_valence_band_eV": 0.0}, "structure": {"cell": {"a": 5.492, "c": 10.922}, "sites": [["Cu", "2a", 0, 0, 0], ["Mg", "4d", 0, 0.5, 0.25], ["Ga", "2b", 0, 0, 0.5], ["S", "8i", 0.2464, 0.2464, 0.384]], "relaxed_in": "r²SCAN", "starting_structure": "a calculated one, made by putting other elements into a structure from the Materials Project or the Crystallography Open Database and relaxing it with the learned potential PET-OMat"}, "ground_state": {"method": "r²SCAN", "program": "dft", "energy_above_hull_meV_per_atom": 38, "magnetic_order": "none"}, "notes_on_the_results": {"on_the_method": {"known_error": "We have no test on bands as narrow as its holes', whose masses depend strongly on the functional, and whose real carriers often hop as small polarons, while in our tests the electrons' masses of 12 semiconductors were 8% off HSE06's."}}, "run_times": {"this_property": ["r²SCAN single point with band energies, 2 runs (8 atoms, 75 k-points): 16 s (bands at 39 k-points) and 19 s (bands at 46 k-points) on 4 vCPUs (Intel Xeon).", "r²SCAN single point with band energies, 4 runs (8 atoms, 75 k-points): from 7 s (bands at 250 k-points) to 11 s (bands at 320 k-points) on 16 vCPUs (AMD EPYC), summing to 34 s.", "BoltzTraP2, band interpolation and Boltzmann transport (8 atoms, 4 bands, 557 irreducible k-points): 25 s on 4 vCPUs (AMD EPYC).", "Together these used 13 vCPU-minutes."]}}